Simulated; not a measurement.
{"series": "Loss of NH3 from Zr(NH3)Z4 as a neutral molecule, in the gas", "what_changes": "the ligand Z, which stays", "about": "These values are gathered from the members' own records, and the series may have further members that aren't given here. A pair of members is compared in the methods that have both. The methods disagree on it if two put it in opposite orders, each by more than any stated margin, and it's otherwise too close to tell if one is within that margin. Signs are counted likewise. A percentage is null where the mean size is within the margin. Agreement between methods doesn't show that they're right.", "quantities": [{"quantity": "the reaction's enthalpy at 298 K, in kJ/mol", "methods_and_checks": ["Single points, in Gaussian bases, on PBE0-D3(BJ) structures, with shared vibrational and spin–orbit terms. CCSD(T) is in a triple-zeta basis, with MP2's correction to quadruple zeta. A member may never have been made. The check that follows covers only the members that are marked as within it. On 25 measured binding enthalpies of neutral ligands (mostly CO on transition metals, and amines and ethers on group 13), ωB97M-V is off by a mean of 13 kJ/mol (12%), and misses the marks that were set beforehand."], "members": [{"member": "ZrF4(NH3) (Z = F)", "ωB97M-V": 93.4, "PBE0-D3(BJ)": 89.8, "r²SCAN-D4": 91.4, "ωB97M(2)": 93.8, "CCSD(T)": 95.5}, {"member": "ZrCl4(NH3) (Z = Cl)", "ωB97M-V": 93.8, "PBE0-D3(BJ)": 90.8, "r²SCAN-D4": 89.6, "ωB97M(2)": 93.5, "CCSD(T)": 92.4}, {"member": "Zr(NMe2)4(NH3) (Z = NMe2, dimethylamido)", "ωB97M-V": 44.1, "PBE0-D3(BJ)": 40.6, "r²SCAN-D4": 40.0, "ωB97M(2)": 41.9, "CCSD(T)": 43.1}, {"member": "Zr(OMe)4(NH3) (Z = OMe, methoxo)", "ωB97M-V": 53.1, "PBE0-D3(BJ)": 49.8, "r²SCAN-D4": 53.3, "ωB97M(2)": 52.7, "CCSD(T)": 53.6}], "agreement": {"margin": 4.0, "all methods": {"on_each_member's_sign": {"agree": 4, "disagree": 0}, "on_each_pair's_order": {"agree": 5, "disagree": 0, "too_close_to_tell": 1}}, "PBE0-D3(BJ) against ωB97M-V": {"on_each_member's_sign": {"agree": 4, "disagree": 0}, "on_each_pair's_order": {"agree": 5, "disagree": 0, "too_close_to_tell": 1}, "mean_difference": -3.35, "mean_absolute_difference_as_percent_of_the_mean_size": 4.7, "mean_absolute_difference_in_changes_between_members_as_percent_of_their_mean_size": 1.1}, "r²SCAN-D4 against ωB97M-V": {"on_each_member's_sign": {"agree": 4, "disagree": 0}, "on_each_pair's_order": {"agree": 5, "disagree": 0, "too_close_to_tell": 1}, "mean_difference": -2.53, "mean_absolute_difference_as_percent_of_the_mean_size": 3.7, "mean_absolute_difference_in_changes_between_members_as_percent_of_their_mean_size": 8.1}, "ωB97M(2) against ωB97M-V": {"on_each_member's_sign": {"agree": 4, "disagree": 0}, "on_each_pair's_order": {"agree": 5, "disagree": 0, "too_close_to_tell": 1}, "mean_difference": -0.625, "mean_absolute_difference_as_percent_of_the_mean_size": 1.2, "mean_absolute_difference_in_changes_between_members_as_percent_of_their_mean_size": 4.2}, "CCSD(T) against ωB97M-V": {"on_each_member's_sign": {"agree": 4, "disagree": 0}, "on_each_pair's_order": {"agree": 5, "disagree": 0, "too_close_to_tell": 1}, "mean_difference": 0.05, "mean_absolute_difference_as_percent_of_the_mean_size": 1.8, "mean_absolute_difference_in_changes_between_members_as_percent_of_their_mean_size": 6.3}}}, {"quantity": "the length of the bond that breaks, in Å", "methods_and_checks": ["Relaxed in PBE0-D3(BJ), in the DFT code. On 33 measured gas-phase bond lengths, PBE0-D3(BJ) is off by a mean of 0.009 Å (0.5%), and passes the marks that were set beforehand."], "members": [{"member": "ZrF4(NH3) (Z = F)", "PBE0-D3(BJ)": 2.458}, {"member": "ZrCl4(NH3) (Z = Cl)", "PBE0-D3(BJ)": 2.417}, {"member": "Zr(NMe2)4(NH3) (Z = NMe2, dimethylamido)", "PBE0-D3(BJ)": 2.551}, {"member": "Zr(OMe)4(NH3) (Z = OMe, methoxo)", "PBE0-D3(BJ)": 2.458}]}]}